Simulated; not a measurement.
{"material": "amorphous SiO₂/largely crystalline HfO₂ with an oxide layer of 50% Li and 50% Sr", "family": "dipole layers between amorphous silica and largely crystalline hafnia", "design": {"dopant": "Sr", "codopant": "Li", "share": 50}, "added_cations_1e14_per_cm2": {"Li": 3.63, "Sr": 3.63}, "method": "Learned potentials made this structure. NEP89 quenched the two films, and PET-MAD relaxed them, and then, with every mass set to 25 u, melted the middle of the stack at 5000 K, held it at 3200 K for 4.5 ps, cooled it to 1400 K in 9 ps and then to 100 K, and relaxed it. r²SCAN at 500 eV (PAW, Γ point, dipole correction) then relaxed it for up to 12 steps, towards 0.12 eV/Å. Atoms tagged 0 stayed where the potentials put them, and those tagged 2 moved as one body. The undoped stacks' and crystalline oxides' values were calculated beforehand in the DFT code, with the same PAW files. A threshold shift is the vacuum step of a blank, which is the same stack with a layer of HfO₂, less this stack's.", "check_against_measurements": "This method missed its check: for six elements, differences between mean shifts were 0.32 V off, where 0.25 was allowed and predicting no change gives 0.44. That supports a large change's direction, and not its size. The other quantities are unchecked. No measured shift was compared for Li. Measured with Sr alone, in other stacks: the most negative of five caps of unknown dose (Kirsch et al., Applied Physics Letters, 2008), whose shifts were 0.25 to 0.6 V in size (Sivasubramani et al., VLSI Symposium 2007).", "limits": "There is no silicon channel, gate metal or fixed charge, and the layer was put at the interface by hand. The potentials have no explicit long-range electrostatics. PET-MAD's energies favour large dipoles more than r²SCAN's do, so it probably exaggerates differences between layers. The slab's free faces can set its gap. The melt's height is fixed by an assumed volume for each oxide, which the added thickness mostly repeats.", "note": "This is one small glass. Its step scatters from glass to glass by 0.6 to 1.2 V, depending on the layer, so only the mean of many is a prediction. A state's shares are as the DFT code divides it among the atoms, and another division would give other shares.", "zero_of_the_shifts": "The blank only adds HfO₂ to HfO₂, which should shift nothing, yet its vacuum step lies 0.26 ± 0.05 V from that of the stack with no layer, for an unknown cause. So the zero of these shifts is unsure by about that much, and those from the blank were mostly more negative than the measured ones.", "threshold_shift_of_all_cells_V": {"mean": -0.884, "standard_error": 0.082, "cells": 128, "mean_from_the_stack_with_no_layer": -0.619}, "r2SCAN": {"vacuum_step_hafnia_less_silica_eV": 0.097, "slab_gap_eV": 3.696, "highest_filled_state_shares": {"O": 0.95, "Si": 0.0, "Hf": 0.05, "Sr": 0.0, "Li": 0.0}, "lowest_empty_state_shares": {"O": 0.44, "Si": 0.03, "Hf": 0.44, "Sr": 0.08, "Li": 0.01}, "threshold_shift_V": -1.199, "largest_force_left_eV_per_angstrom": 0.095, "dopants": {"Li": {"effective_coordination_number": 2.85, "oxygen_bond_angstrom": 1.925, "share_of_its_oxygens_on_Si": 0.75, "share_of_its_oxygens_on_Hf": 0.58}, "Sr": {"effective_coordination_number": 5.72, "oxygen_bond_angstrom": 2.533, "share_of_its_oxygens_on_Si": 0.52, "share_of_its_oxygens_on_Hf": 0.71}}, "Si_O_Si_bridges": 41, "oxygens_on_one_Si": 14, "O_O_bonds": 0}, "structure_from_the_learned_potentials": {"cell_angstrom": [10.5, 10.5, 28.0], "elements": "O Si O Si O O Si Si O Si O Si O O O O Si O O O O Si Si O O O Si O O O O O Si O O O O Si O O O O Si O O Si Si Si O O O Si O O Si O O O O O O Si Si O O O O O Si Si Si Si O O O O O Hf O Hf O Hf O O O O Hf O O O Hf O O O Hf Hf O O O O O Hf O O O Hf O O O O O Hf Hf Hf Hf Hf Hf O O Hf O O O O Hf Hf O Hf O O Hf O Hf O O O O Hf Hf Hf O O O O Sr Sr O Li O O Li O Sr O Li Li O Sr", "tags": "11000111100000111010100001100110101010001001010000001100100111111111110012121112111122121221121111122122122212211212212221221212222211112212121111111111111111", "positions_angstrom": [[4.843, 4.304, 15.552], [10.467, 3.554, 12.578], [5.775, 4.204, 5.423], [0.482, 7.724, 6.066], [7.397, 4.171, 7.432], [2.874, 3.648, 9.796], [5.947, 0.824, 9.899], [5.511, 5.461, 12.453], [9.642, 4.939, 12.179], [7.151, 4.893, 5.986], [1.87, 5.605, 8.301], [2.647, 4.184, 8.312], [4.549, 8.046, 6.324], [10.038, 4.964, 7.297], [6.619, 2.236, 9.442], [8.762, 7.398, 12.011], [5.78, 7.034, 9.774], [0.224, 9.252, 5.522], [7.305, 7.737, 9.726], [6.677, 8.81, 7.437], [5.502, 0.743, 11.457], [1.114, 0.074, 5.974], [10.056, 5.0, 5.666], [2.691, 8.866, 8.227], [0.391, 0.531, 7.342], [1.429, 3.825, 11.92], [3.578, 4.543, 14.57], [0.072, 7.45, 7.641], [1.223, 1.496, 5.193], [10.203, 6.121, 9.863], [10.288, 10.106, 11.737], [8.544, 4.627, 5.162], [3.721, 9.436, 9.472], [0.797, 4.043, 5.186], [3.907, 0.194, 13.499], [3.434, 2.932, 5.477], [7.13, 10.217, 9.839], [5.918, 7.465, 6.955], [4.088, 4.281, 7.576], [10.306, 6.548, 5.184], [9.464, 4.744, 16.423], [8.363, 1.619, 7.527], [0.286, 5.98, 8.322], [3.502, 2.127, 11.807], [2.669, 10.062, 6.027], [9.988, 6.431, 11.487], [9.507, 0.617, 8.15], [7.537, 9.067, 8.782], [5.611, 6.534, 8.247], [2.092, 7.518, 6.014], [8.942, 9.605, 8.254], [4.738, 3.371, 6.38], [9.73, 2.238, 11.964], [9.604, 1.123, 9.656], [7.131, 2.637, 7.917], [1.788, 3.089, 7.439], [0.797, 7.082, 12.211], [5.706, 2.26, 7.15], [6.842, 6.506, 6.018], [6.246, 4.084, 12.708], [4.688, 0.204, 9.012], [10.387, 1.063, 11.044], [7.969, 4.701, 15.853], [3.961, 5.238, 13.079], [8.075, 5.733, 14.546], [5.506, 5.863, 10.829], [1.364, 1.562, 10.614], [3.139, 10.009, 10.921], [3.934, 0.562, 11.961], [2.298, 2.809, 11.024], [1.808, 2.898, 5.802], [3.081, 8.616, 6.662], [2.516, 5.597, 15.135], [2.075, 9.029, 22.834], [9.219, 2.246, 18.106], [5.576, 9.027, 22.83], [7.237, 0.326, 16.835], [9.709, 8.335, 16.767], [6.03, 8.025, 18.197], [3.826, 2.63, 22.396], [1.104, 2.012, 16.842], [3.915, 1.381, 18.553], [10.394, 10.14, 16.956], [9.728, 8.376, 14.46], [3.828, 4.099, 21.006], [7.328, 4.098, 21.015], [4.985, 4.345, 17.616], [2.084, 6.586, 22.779], [3.721, 6.086, 17.505], [0.325, 4.102, 21.018], [7.325, 2.625, 22.401], [0.776, 7.173, 16.602], [5.547, 0.235, 19.167], [9.075, 6.585, 22.786], [6.275, 9.113, 16.392], [0.182, 0.843, 18.501], [8.937, 5.181, 19.269], [6.652, 9.305, 14.315], [2.12, 0.495, 19.132], [2.079, 3.778, 22.826], [7.33, 1.373, 20.815], [0.726, 9.088, 13.406], [3.834, 6.628, 20.82], [0.318, 1.376, 20.82], [3.028, 3.01, 14.423], [5.578, 5.217, 21.303], [0.323, 9.348, 21.021], [7.329, 6.626, 20.824], [2.228, 8.144, 14.242], [3.824, 9.348, 21.014], [9.074, 3.777, 22.834], [2.788, 7.468, 16.198], [2.317, 1.422, 15.413], [3.827, 7.879, 22.407], [7.7, 7.64, 13.921], [0.325, 7.881, 22.414], [9.076, 5.218, 21.31], [2.947, 8.459, 17.979], [5.577, 1.334, 22.766], [7.326, 7.878, 22.41], [3.825, 1.373, 20.815], [8.986, 0.023, 19.258], [7.328, 9.345, 21.016], [5.577, 6.584, 22.78], [4.279, 7.417, 18.88], [0.324, 2.63, 22.404], [7.786, 7.848, 16.06], [5.577, 10.461, 21.297], [0.328, 6.628, 20.829], [9.074, 9.029, 22.838], [2.074, 10.465, 21.303], [5.573, 3.776, 22.827], [7.568, 6.44, 18.681], [4.539, 8.373, 15.749], [7.589, 3.27, 15.191], [8.946, 7.798, 18.443], [2.074, 1.338, 22.771], [9.074, 10.465, 21.304], [7.394, 1.278, 18.605], [2.079, 5.218, 21.304], [5.909, 2.631, 18.164], [9.072, 1.335, 22.777], [3.834, 0.891, 16.563], [5.577, 5.542, 19.214], [5.643, 2.207, 14.253], [9.408, 1.702, 15.565], [0.003, 3.417, 14.14], [8.684, 9.111, 11.223], [3.384, 3.302, 18.269], [6.023, 6.852, 13.123], [4.681, 8.994, 13.99], [1.019, 0.331, 14.316], [0.165, 5.793, 14.661], [6.955, 5.225, 17.039], [7.912, 4.282, 13.337], [2.558, 6.678, 12.974], [4.672, 8.214, 9.966], [0.31, 4.258, 18.158]]}, "structure_after_r2SCAN": {"cell_angstrom": [10.5, 10.5, 28.0], "elements": "O Si O Si O O Si Si O Si O Si O O O O Si O O O O Si Si O O O Si O O O O O Si O O O O Si O O O O Si O O Si Si Si O O O Si O O Si O O O O O O Si Si O O O O O Si Si Si Si O O O O O Hf O Hf O Hf O O O O Hf O O O Hf O O O Hf Hf O O O O O Hf O O O Hf O O O O O Hf Hf Hf Hf Hf Hf O O Hf O O O O Hf Hf O Hf O O Hf O Hf O O O O Hf Hf Hf O O O O Sr Sr O Li O O Li O Sr O Li Li O Sr", "tags": "11000111100000111010100001100110101010001001010000001100100111111111110012121112111122121221121111122122122212211212212221221212222211112212121111111111111111", "positions_angstrom": [[5.036, 4.357, 15.435], [10.572, 3.566, 12.543], [5.775, 4.204, 5.423], [0.482, 7.724, 6.066], [7.397, 4.171, 7.432], [2.972, 3.644, 9.763], [5.943, 0.835, 9.885], [5.632, 5.468, 12.416], [9.72, 4.928, 12.132], [7.151, 4.893, 5.986], [1.87, 5.605, 8.301], [2.647, 4.184, 8.312], [4.549, 8.046, 6.324], [10.038, 4.964, 7.297], [6.618, 2.251, 9.437], [8.872, 7.412, 11.943], [5.804, 7.043, 9.766], [0.224, 9.252, 5.522], [7.324, 7.743, 9.717], [6.677, 8.81, 7.437], [5.541, 0.722, 11.445], [1.114, 0.074, 5.974], [10.056, 5.0, 5.666], [2.691, 8.866, 8.227], [0.391, 0.531, 7.342], [1.5, 3.84, 11.825], [3.741, 4.569, 14.488], [0.072, 7.45, 7.641], [1.223, 1.496, 5.193], [10.202, 6.092, 9.835], [10.424, 10.095, 11.628], [8.544, 4.627, 5.162], [3.725, 9.443, 9.482], [0.797, 4.043, 5.186], [3.982, 0.243, 13.522], [3.434, 2.932, 5.477], [7.124, 10.237, 9.796], [5.918, 7.465, 6.955], [4.088, 4.281, 7.576], [10.306, 6.548, 5.184], [9.687, 4.889, 16.325], [8.363, 1.619, 7.527], [0.286, 5.98, 8.322], [3.539, 2.108, 11.768], [2.669, 10.062, 6.027], [10.072, 6.417, 11.454], [9.507, 0.617, 8.15], [7.537, 9.067, 8.782], [5.611, 6.534, 8.247], [2.092, 7.518, 6.014], [8.942, 9.605, 8.254], [4.738, 3.371, 6.38], [9.848, 2.219, 11.967], [9.61, 1.146, 9.646], [7.131, 2.637, 7.917], [1.788, 3.089, 7.439], [0.917, 7.054, 12.109], [5.706, 2.26, 7.15], [6.842, 6.506, 6.018], [6.364, 4.091, 12.668], [4.67, 0.222, 9.009], [10.476, 1.074, 10.99], [8.203, 4.782, 15.746], [4.078, 5.263, 12.999], [8.276, 5.802, 14.437], [5.564, 5.864, 10.799], [1.425, 1.583, 10.488], [3.172, 9.99, 10.96], [3.991, 0.57, 11.974], [2.365, 2.804, 10.967], [1.808, 2.898, 5.802], [3.081, 8.616, 6.662], [2.692, 5.624, 15.076], [2.365, 9.172, 22.66], [9.485, 2.34, 17.913], [5.865, 9.17, 22.656], [7.456, 0.478, 16.629], [9.924, 8.418, 16.615], [6.286, 8.161, 18.057], [4.116, 2.772, 22.222], [1.37, 2.036, 16.679], [4.188, 1.513, 18.401], [10.639, 10.203, 16.815], [9.913, 8.42, 14.336], [4.118, 4.242, 20.831], [7.617, 4.241, 20.84], [5.218, 4.466, 17.492], [2.374, 6.729, 22.605], [3.979, 6.198, 17.368], [0.615, 4.245, 20.844], [7.614, 2.768, 22.227], [1.0, 7.273, 16.476], [5.829, 0.352, 18.98], [9.364, 6.728, 22.612], [6.47, 9.247, 16.276], [0.459, 0.932, 18.339], [9.21, 5.307, 19.09], [6.816, 9.396, 14.179], [2.408, 0.609, 18.962], [2.369, 3.92, 22.652], [7.619, 1.516, 20.641], [0.913, 9.117, 13.289], [4.123, 6.77, 20.646], [0.607, 1.519, 20.646], [3.201, 3.043, 14.322], [5.868, 5.359, 21.128], [0.613, 9.49, 20.846], [7.618, 6.768, 20.65], [2.413, 8.162, 14.099], [4.114, 9.49, 20.84], [9.363, 3.919, 22.66], [3.003, 7.527, 16.097], [2.562, 1.416, 15.256], [4.116, 8.021, 22.233], [7.843, 7.695, 13.844], [0.615, 8.024, 22.24], [9.365, 5.36, 21.136], [3.151, 8.541, 17.859], [5.866, 1.476, 22.592], [7.615, 8.02, 22.236], [4.114, 1.515, 20.64], [9.248, 0.152, 19.082], [7.617, 9.488, 20.842], [5.866, 6.726, 22.606], [4.539, 7.554, 18.733], [0.614, 2.772, 22.23], [7.96, 7.951, 15.944], [5.866, 10.604, 21.123], [0.617, 6.771, 20.654], [9.363, 9.171, 22.664], [2.364, 10.607, 21.129], [5.862, 3.918, 22.653], [7.829, 6.551, 18.524], [4.726, 8.502, 15.655], [7.838, 3.345, 15.096], [9.181, 7.936, 18.301], [2.363, 1.48, 22.597], [9.363, 10.608, 21.13], [7.661, 1.405, 18.438], [2.368, 5.361, 21.13], [6.163, 2.758, 18.017], [9.361, 1.477, 22.603], [4.141, 1.015, 16.393], [5.841, 5.684, 19.057], [5.869, 2.19, 14.381], [9.63, 1.717, 15.432], [0.195, 3.467, 14.097], [8.844, 9.117, 11.173], [3.617, 3.423, 18.118], [6.16, 6.864, 13.072], [4.859, 9.044, 13.905], [1.188, 0.362, 14.167], [0.368, 5.87, 14.552], [7.172, 5.319, 16.898], [8.024, 4.332, 13.266], [2.72, 6.692, 12.866], [4.698, 8.23, 9.944], [0.592, 4.325, 18.009]]}, "run_times": ["melt and quench of 2 cells with the learned potential PET-MAD, 64 runs (158 atoms): 2,682 to 5,552 s each on 4 vCPUs (AMD EPYC, Intel Xeon).", "r²SCAN relaxation, 128 runs (158 atoms): 75 to 1,528 s each on 16 vCPUs (AMD EPYC, Intel Xeon).", "HSE06 single point, 4 runs (158 atoms): 374 to 922 s each on 16 vCPUs (AMD EPYC, Intel Xeon)."]}